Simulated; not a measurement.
{"formula": "Ti2CuAl", "space_group": "P4/mmm", "property": "relaxed structure and formation energy", "method": {"name": "r²SCAN", "program": "dft", "known_error": "On alloys and other crystals with few anions or none in our tests, it missed measured formation enthalpies by 0.05 eV per atom and volumes by 1.5% on average. Its competing phases and elements may have used any of our builds. Put on one zero, their energies agreed within 0.13 meV per atom in nine of ten, but about one magnetic run in fifty ended in another state."}, "notes": ["A learned potential took the relaxation's first steps, and DFT finished it. No distortion of lower symmetry was looked for, except any that an order of spins or orbitals brings, so the crystal may be unstable against one.", "The hull is built from a list of measured and predicted phases of these elements, in the same method. Most of those were relaxed by a learned potential and then loosely by DFT, which in a few left the potential's cell as it was.", "In our tests the cohesive energies of 22 transition metals missed by 0.4 eV per atom on average, and a compound carries its elements' errors in proportion.", "The states at the Fermi level are averaged over about 0.1 eV.", "The formation energy is relative to ω-Ti (lower in r²SCAN than its usual form), fcc Cu and fcc Al.", "r²SCAN can give a metal moments that are too large, or that the real one lacks, and can choose the wrong order."], "caution": "Some of these results are doubtful; see the notes after them.", "values": {"formation_energy_eV_per_atom": -0.273, "energy_above_hull_meV_per_atom": 50, "cohesive_energy_eV_per_atom": 4.49, "band_gap_eV": 0.0, "states_at_fermi_level_per_eV_per_atom": 0.55, "unenhanced_sommerfeld_coefficient_mJ_per_K2_per_mol_of_atoms": 1.29, "density_g_per_cm3": 5.11, "volume_Å3_per_atom": 15.14, "magnetic_order": "antiferromagnetic", "kind_of_order_is_decided_in_this_method": false, "net_moment_μB_per_formula_unit": 0.0, "dimensions_of_bonding": 3, "is_polar": false, "nearest_neighbours_Å": {"Ti–Cu": 2.7, "Al–Al": 2.8}, "neighbours": {"Ti": "4 Cu at 2.70 Å, 4 Ti at 2.80 Å and 4 Al at 2.84 Å [cuboctahedron]", "Cu": "8 Ti at 2.70 Å and 4 Cu at 2.80 Å [cuboctahedron]", "Al": "4 Al at 2.80 Å and 8 Ti at 2.84 Å [cuboctahedron]"}, "shortest_distances_of_other_pairs_Å": {"Cu–Al": 3.87}, "lowest_mixture_of_other_formulas": [{"formula": "TiCuAl", "space_group": "Cmcm", "share_of_atoms": 0.5, "formation_energy_eV_per_atom": -0.401, "structure_is_from": "our own calculations"}, {"formula": "Ti3Al", "space_group": "P6_3/mmc", "share_of_atoms": 0.333, "formation_energy_eV_per_atom": -0.296, "structure_is_from": "the Materials Project"}, {"formula": "TiCu", "space_group": "P4/nmm", "share_of_atoms": 0.167, "formation_energy_eV_per_atom": -0.143, "structure_is_from": "the Materials Project"}], "energy_above_that_mixture_meV_per_atom": 50}, "structure": {"cell": {"a": 2.799, "c": 7.734}, "sites": [["Ti", "2g", 0, 0, 0.2371], ["Cu", "1c", 0.5, 0.5, 0], ["Al", "1d", 0.5, 0.5, 0.5]], "relaxed_in": "r²SCAN", "before_relaxation": {"source": "a calculated one from the Alexandria database", "space_group": "P4/mmm", "cell": {"a": 2.817, "c": 7.684}, "sites": [["Ti", "2g", 0, 0, 0.2404], ["Cu", "1c", 0.5, 0.5, 0], ["Al", "1d", 0.5, 0.5, 0.5]]}}, "notes_on_the_results": {"notes": ["Another structure of this formula, one from the Materials Project in space group F-43m, lies 104 meV per atom above the crystal.", "The magnetic order is undecided, since the lowest states are too close to rank with confidence.", "In its magnetic order, a distortion strains the crystal by up to 0.6% and shifts atoms by up to 0.02 Å, which is averaged out in the structure that is given."]}, "run_times": {"relaxation_and_ground_state": ["The learned potential PET-MAD, first guess at the structure, which DFT may not use (4 atoms): 13 s on 4 vCPUs (Intel Xeon).", "r²SCAN single point, 14 runs: from 7 s (4 atoms, 726 k-points, light settings) to 27 s (8 atoms, 384 k-points, spin-polarised, light settings) on 4 vCPUs (AMD EPYC), summing to 3.7 min.", "r²SCAN single point, 6 runs (spin-polarised): from 12 s (16 atoms, 192 k-points, light settings) to 45 s (16 atoms, 864 k-points) on 16 vCPUs (AMD EPYC), summing to 2.1 min.", "r²SCAN relaxation (4 atoms, 600 k-points, spin-polarised, 6 steps): 23 s on 4 vCPUs (AMD EPYC).", "r²SCAN relaxation, 6 runs (spin-polarised): from 14 s (8 atoms, 300 k-points, 8 steps) to 82 s (16 atoms, 864 k-points, 4 steps) on 16 vCPUs (AMD EPYC), summing to 3.1 min.", "r²SCAN single point, 3 runs (8 atoms, spin-polarised, light settings): from 44 s (400 k-points) to 66 s (384 k-points) on 4 vCPUs (AMD EPYC), summing to 2.7 min.", "r²SCAN single point with band energies (16 atoms, 864 k-points, bands at 180 k-points, spin-polarised): 90 s on 16 vCPUs (AMD EPYC).", "Together these used 2.3 vCPU-hours."]}}